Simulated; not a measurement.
{"formula": "Ta2VSn", "space_group": "Ama2", "property": "altermagnetism and spin splitting", "method": {"name": "r²SCAN", "program": "dft", "known_error": "Its classing of a given order agreed with a second analysis for all 137 antiferromagnets in our tests, so it is as sure as the calculated order and structure."}, "notes": ["In the calculated order, spins are opposed in half of the V–V pairs at 3.24 Å. The real crystal's pattern can be another.", "The values leave out spin–orbit coupling.", "The remaining notes are on the crystal's structure and ground state.", "r²SCAN puts grey tin, the reference for Sn, about 0.1 eV per atom too far below white tin, the metal (against the real difference in Mehl et al., arXiv:2010.07168). So a metal's formation energy can be about 0.1 eV too high for each Sn atom, as our fit to measured intermetallics also finds, with a wide scatter. That changes its energy above the hull only where elemental Sn is a competing phase.", "r²SCAN can give a metal moments that are too large, or that the real one lacks, and can choose the wrong order."], "caution": "The crystal's structure or ground state is in some doubt; see the notes after the results.", "values": {"is_altermagnet": false, "largest_spin_moment_within_a_sphere_μB": 1.07, "best_other_order_less_best_altermagnet_meV_per_magnetic_atom": -26}, "structure": {"cell": {"a": 5.233, "b": 7.304, "c": 7.367}, "sites": [["Ta", "4a", 0, 0, 0], ["Ta", "4b", 0.25, 0.1218, 0.364], ["V", "4b", 0.25, 0.3687, 0.1124], ["Sn", "4b", 0.25, 0.2393, 0.7415]], "relaxed_in": "r²SCAN", "starting_structure": "a calculated one from the Open Quantum Materials Database"}, "ground_state": {"method": "r²SCAN", "program": "dft", "energy_above_hull_meV_per_atom": 47, "magnetic_order": "antiferromagnetic", "kind_of_order_is_decided_in_this_method": false}, "notes_on_the_results": {"notes": ["It isn't an altermagnet, since a translation takes one spin's atoms to the other's, which makes the two spins' bands the same at every k-point. Of the orders that were searched, the best altermagnet lies 26 meV per V higher. That compares the best order of each sort on the structure and k-points of the search's rougher runs, and so leaves out what each gains by relaxing.", "The remaining notes are on the crystal's structure and ground state.", "The magnetic order is undecided, since the lowest states are too close to rank with confidence.", "In its magnetic order, a distortion shifts atoms by up to 0.01 Å, which is averaged out in the structure that is given."]}}